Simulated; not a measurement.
{"pair": "Ta–Pb", "atomic_numbers": [73, 82], "series": ["Short-range repulsion between Ta and another atom", "Short-range repulsion between Pb and another atom"], "about": "The energy of two neutral atoms as they're pushed together, over that of the separate atoms in the same method. It sets how an ion scatters and slows in plasma etching, sputtering and implantation. Each value is that of the lowest electronic state found with the nuclei at rest. A real collision can be too fast to stay in that state, and can eject electrons, and in a solid the neighbours change the last few eV.", "method": "All-electron calculations in PySCF, spin-unrestricted, with scalar relativity (spin-free X2C), Gaussian nuclei, density fitting and no spin–orbit coupling. The basis is Dyall's uncontracted all-electron triple-zeta one, to which we added even-tempered diffuse functions, and d and f functions in its gaps. It has no counterpoise correction. Of the functionals, r²SCAN is the main one, and only ωB97M-V has a term for dispersion.", "search": "At each distance r²SCAN searched the spins and the numbers of filled σ, π, δ and φ orbitals, in the like double-zeta basis, with real orbitals and the symmetry C2v. It moved one electron at a time, tried the neighbouring distances' configurations and orbitals, and tried opposite spins on the two atoms. The other methods ranked up to twelve of its configurations within 2 eV of its lowest, in that basis. Its own lowest few and each of theirs were then run in the triple-zeta basis, where each method gives its lowest. They all start from r²SCAN's orbitals, so they can miss a state that it puts higher or lacks, as where Hartree–Fock would part the two spins further, or slide into another of the same symmetry. No solution's stability was tested, so one may be a saddle point, and too high. For each free atom, up to eight within 2 eV were run in every method. A d-block atom was also run from every high-spin filling of its s and d orbitals, and of their hybrids. Under about 100 eV, Hartree–Fock then made a like search of its own for the pair, and gives the lower of its two results. MP2 and CCSD(T) weren't run on that search's states.", "correlated_methods": "CCSD(T) is unrestricted MP2 in the triple-zeta basis, plus the difference between CCSD(T) and MP2 in the double-zeta one, without its highest empty orbitals. For the pair it's the lowest over the configurations that are lowest in r²SCAN, ωB97M-V or MP2. A run with an amplitude over 0.6 has broken down, and isn't counted, for the pair or for an atom. CCSD(T) also needs the same Hartree–Fock determinant in both bases. So under 100 eV it isn't given where a jump in the difference between their MP2 correlation energies suggests otherwise, as at about 0.2% of points. MP2 and CCSD(T) correlate the outer 39 of the 155 electrons, and are given only at distances where a gap still lies between those and the rest. In MP2 tests of four heavy pairs that freeze shallow shells, that raised the repulsion by up to 4% at 20 to 110 eV, and by up to 16% at a few eV.", "formulas": "ZBL, Kr–C and Molière aren't calculations of this pair. They're the general screened Coulomb formulas that simulators of sputtering and implantation use, with the last two on Firsov's screening length, as in SDTrimSP's manual (Mutzke et al., report IPP 2019-02).", "numerical_checks": "A sample of 89 pairs was searched again, about twice as widely. Atoms with open d shells are the hardest to search, and there is one such atom in 39 of those pairs, and two in 14. Of the sample's 1845 distances, the second search was over 0.05 eV lower at 5 (at worst by 0.08 eV, for Mg–La at 2.2 Å, or 4% of its energy of 2.11 eV), and the first at 4 (at worst by 0.12 eV, for Br–Zr at 2 Å, or 7.1% of its energy of -1.67 eV). At 24 test geometries of 12 pairs, a much finer grid, exact integrals on the same density, and dropping fewer nearly dependent functions each moved r²SCAN's repulsion by at most 0.004 eV, and at most 0.7%.", "lab_check": "This sort of pair hasn't been checked against measurements, which we have only for pairs of noble gases. Pairs of noble gases missed our check against 26 curves of 14 pairs, which were fitted to the scattering of fast beams between 1954 and 1974, and mostly come from one review (Leonas, Sov. Phys. Usp. 15, 266 (1973)). At the middles of those curves, from 0.4 to 78 eV, r²SCAN's closest approach is off by a mean 5.4% (the mark was 5%, the signed mean is +3.7% and the worst 13%), CCSD(T)'s by 5.4% and the ZBL formula's by 9.7%. In its changes between pairs, of a mean 0.61 Å, r²SCAN is off by 21% (the mark was a third), with the right sign in 219 of the 222 over 0.1 Å.", "doubts": ["All the methods lack spin–orbit coupling, which is strong in Pb and Ta. In rough tests of six pairs with W, Pt, Pb or Bi (smeared r²SCAN without spin, in the double-zeta basis), it raised the repulsion by 8 to 48% at 2 to 5 eV, and moved it by up to 5% near 35 eV, and by at most 0.6% over 200 eV. So the last few eV are probably too low, and the free atom's spin needn't be the real one's.", "Some of these results are doubtful; see the notes after them."], "free_atoms_in_r²SCAN": {"Ta": {"spin": 3, "highest_filled_level_eV": -4.72}, "Pb": {"spin": 2, "highest_filled_level_eV": -4.2}}, "energies_eV": [{"distance_Å": 0.45, "r²SCAN": 7882.0, "LDA": 7862.3, "PBE0": 7876.2, "ωB97M-V": 7881.0, "Hartree–Fock": 7887.1, "ZBL": 9137.7, "Kr–C": 7453.7, "Molière": 9585.0}, {"distance_Å": 0.5, "r²SCAN": 5494.9, "LDA": 5478.6, "PBE0": 5490.0, "ωB97M-V": 5493.8, "Hartree–Fock": 5497.9, "ZBL": 6539.1, "Kr–C": 5245.0, "Molière": 6931.3}, {"distance_Å": 0.6, "r²SCAN": 2824.4, "LDA": 2813.4, "PBE0": 2821.5, "ωB97M-V": 2824.2, "Hartree–Fock": 2826.4, "ZBL": 3530.8, "Kr–C": 2740.1, "Molière": 3738.8}, {"distance_Å": 0.7, "r²SCAN": 1569.2, "LDA": 1560.9, "PBE0": 1567.5, "ωB97M-V": 1569.6, "Hartree–Fock": 1572.6, "ZBL": 2010.6, "Kr–C": 1508.7, "Molière": 2076.9}, {"distance_Å": 0.8, "r²SCAN": 912.0, "LDA": 905.4, "PBE0": 911.0, "ωB97M-V": 912.7, "Hartree–Fock": 916.5, "ZBL": 1191.8, "Kr–C": 861.5, "Molière": 1178.2}, {"distance_Å": 0.9, "r²SCAN": 549.8, "LDA": 544.5, "PBE0": 549.3, "ωB97M-V": 550.7, "Hartree–Fock": 554.8, "ZBL": 729.8, "Kr–C": 504.7, "Molière": 679.0}, {"distance_Å": 1.0, "r²SCAN": 343.0, "LDA": 338.5, "PBE0": 342.7, "ωB97M-V": 343.7, "Hartree–Fock": 347.9, "MP2": 341.4, "CCSD(T)": 343.5, "ZBL": 459.5, "Kr–C": 301.2, "Molière": 396.2}, {"distance_Å": 1.1, "r²SCAN": 220.2, "LDA": 216.2, "PBE0": 220.0, "ωB97M-V": 220.8, "Hartree–Fock": 224.9, "MP2": 218.8, "CCSD(T)": 220.8, "ZBL": 296.5, "Kr–C": 182.3, "Molière": 233.6}, {"distance_Å": 1.2, "r²SCAN": 143.9, "LDA": 140.5, "PBE0": 143.9, "ωB97M-V": 144.8, "Hartree–Fock": 148.5, "MP2": 142.9, "CCSD(T)": 144.7, "ZBL": 195.7, "Kr–C": 111.5, "Molière": 138.8}, {"distance_Å": 1.3, "r²SCAN": 94.95, "LDA": 91.91, "PBE0": 95.01, "ωB97M-V": 95.86, "Hartree–Fock": 99.56, "MP2": 94.11, "CCSD(T)": 95.79, "ZBL": 131.7, "Kr–C": 68.73, "Molière": 83.09}, {"distance_Å": 1.4, "r²SCAN": 62.81, "LDA": 60.15, "PBE0": 62.96, "ωB97M-V": 63.76, "Hartree–Fock": 67.35, "MP2": 62.08, "CCSD(T)": 63.64, "ZBL": 90.25, "Kr–C": 42.67, "Molière": 50.03}, {"distance_Å": 1.5, "r²SCAN": 41.48, "LDA": 39.14, "PBE0": 41.69, "ωB97M-V": 42.44, "Hartree–Fock": 45.84, "MP2": 40.85, "CCSD(T)": 42.27, "ZBL": 62.85, "Kr–C": 26.64, "Molière": 30.27}, {"distance_Å": 1.6, "r²SCAN": 27.24, "LDA": 25.12, "PBE0": 27.47, "ωB97M-V": 28.15, "Hartree–Fock": 31.35, "MP2": 26.7, "CCSD(T)": 27.83, "ZBL": 44.39, "Kr–C": 16.71, "Molière": 18.4}, {"distance_Å": 1.8, "r²SCAN": 10.89, "LDA": 8.983, "PBE0": 11.15, "ωB97M-V": 11.58, "Hartree–Fock": 14.77, "MP2": 10.29, "CCSD(T)": 11.19, "ZBL": 22.94, "Kr–C": 6.65, "Molière": 6.877}, {"distance_Å": 2.0, "r²SCAN": 3.167, "LDA": 1.637, "PBE0": 3.469, "ωB97M-V": 3.991, "Hartree–Fock": 6.469, "MP2": 2.506, "CCSD(T)": 3.37, "ZBL": 12.31, "Kr–C": 2.681, "Molière": 2.602}, {"distance_Å": 2.2, "r²SCAN": -0.251, "LDA": -1.756, "PBE0": 0.041, "ωB97M-V": 0.469, "Hartree–Fock": 2.414, "MP2": -0.896, "CCSD(T)": -0.26, "ZBL": 6.784, "Kr–C": 1.092, "Molière": 0.995}, {"distance_Å": 2.4, "r²SCAN": -1.7, "LDA": -2.956, "PBE0": -1.508, "ωB97M-V": -0.985, "Hartree–Fock": 0.295, "MP2": -1.046, "CCSD(T)": -1.381, "ZBL": 3.814, "Kr–C": 0.448, "Molière": 0.383}], "closest_approach": {"about": "The turning point of a head-on collision with that energy in the centre-of-mass frame, by interpolating each method's energies.", "values": [{"energy_eV": 1, "distance_Å": {"r²SCAN": 2.106, "LDA": 2.027, "PBE0": 2.126, "ωB97M-V": 2.156, "Hartree–Fock": 2.3, "MP2": 2.054, "CCSD(T)": 2.104, "ZBL": 2.883, "Kr–C": 2.22, "Molière": 2.199}, "formulas'_errors_in_%_of_r²SCAN's_distance": {"ZBL": 36.9, "Kr–C": 5.4, "Molière": 4.4}, "of_the_methods_but_Hartree–Fock": {"spread_in_%_of_r²SCAN's_distance": 6.1, "against_ZBL": "all stop the atoms closer together"}}, {"energy_eV": 3, "distance_Å": {"r²SCAN": 2.007, "LDA": 1.949, "PBE0": 2.02, "ωB97M-V": 2.042, "Hartree–Fock": 2.164, "MP2": 1.982, "CCSD(T)": 2.014, "ZBL": 2.485, "Kr–C": 1.975, "Molière": 1.971}, "formulas'_errors_in_%_of_r²SCAN's_distance": {"ZBL": 23.8, "Kr–C": -1.6, "Molière": -1.8}, "of_the_methods_but_Hartree–Fock": {"spread_in_%_of_r²SCAN's_distance": 4.6, "against_ZBL": "all stop the atoms closer together"}}, {"energy_eV": 10, "distance_Å": {"r²SCAN": 1.817, "LDA": 1.781, "PBE0": 1.822, "ωB97M-V": 1.831, "Hartree–Fock": 1.898, "MP2": 1.805, "CCSD(T)": 1.822, "ZBL": 2.069, "Kr–C": 1.711, "Molière": 1.724}, "formulas'_errors_in_%_of_r²SCAN's_distance": {"ZBL": 13.9, "Kr–C": -5.8, "Molière": -5.1}, "of_the_methods_but_Hartree–Fock": {"spread_in_%_of_r²SCAN's_distance": 2.7, "against_ZBL": "all stop the atoms closer together"}}, {"energy_eV": 30, "distance_Å": {"r²SCAN": 1.577, "LDA": 1.561, "PBE0": 1.579, "ωB97M-V": 1.585, "Hartree–Fock": 1.612, "MP2": 1.573, "CCSD(T)": 1.582, "ZBL": 1.717, "Kr–C": 1.475, "Molière": 1.502}, "formulas'_errors_in_%_of_r²SCAN's_distance": {"ZBL": 8.9, "Kr–C": -6.5, "Molière": -4.8}, "of_the_methods_but_Hartree–Fock": {"spread_in_%_of_r²SCAN's_distance": 1.5, "against_ZBL": "all stop the atoms closer together"}}, {"energy_eV": 100, "distance_Å": {"r²SCAN": 1.287, "LDA": 1.28, "PBE0": 1.288, "ωB97M-V": 1.29, "Hartree–Fock": 1.299, "MP2": 1.285, "CCSD(T)": 1.29, "ZBL": 1.372, "Kr–C": 1.222, "Molière": 1.264}, "formulas'_errors_in_%_of_r²SCAN's_distance": {"ZBL": 6.6, "Kr–C": -5.1, "Molière": -1.8}, "of_the_methods_but_Hartree–Fock": {"spread_in_%_of_r²SCAN's_distance": 0.7, "against_ZBL": "all stop the atoms closer together"}}, {"energy_eV": 300, "distance_Å": {"r²SCAN": 1.03, "LDA": 1.026, "PBE0": 1.029, "ωB97M-V": 1.03, "Hartree–Fock": 1.033, "MP2": 1.029, "CCSD(T)": 1.03, "ZBL": 1.097, "Kr–C": 1.001, "Molière": 1.052}, "formulas'_errors_in_%_of_r²SCAN's_distance": {"ZBL": 6.6, "Kr–C": -2.8, "Molière": 2.2}, "of_the_methods_but_Hartree–Fock": {"spread_in_%_of_r²SCAN's_distance": 0.4, "against_ZBL": "all stop the atoms closer together"}}, {"energy_eV": 1000, "distance_Å": {"r²SCAN": 0.782, "LDA": 0.781, "PBE0": 0.782, "ωB97M-V": 0.783, "Hartree–Fock": 0.783, "ZBL": 0.835, "Kr–C": 0.773, "Molière": 0.829}, "formulas'_errors_in_%_of_r²SCAN's_distance": {"ZBL": 6.7, "Kr–C": -1.2, "Molière": 6.0}, "of_the_methods_but_Hartree–Fock": {"spread_in_%_of_r²SCAN's_distance": 0.2, "against_ZBL": "all stop the atoms closer together"}}, {"energy_eV": 3000, "distance_Å": {"r²SCAN": 0.59, "LDA": 0.59, "PBE0": 0.59, "ωB97M-V": 0.59, "Hartree–Fock": 0.59, "ZBL": 0.628, "Kr–C": 0.585, "Molière": 0.637}, "formulas'_errors_in_%_of_r²SCAN's_distance": {"ZBL": 6.4, "Kr–C": -0.8, "Molière": 7.9}, "of_the_methods_but_Hartree–Fock": {"spread_in_%_of_r²SCAN's_distance": 0.1, "against_ZBL": "all stop the atoms closer together"}}]}, "momentum_transfer_cross_section": {"about": "The classical scattering integral of 1 − cos θ over the impact area, at that energy in the centre-of-mass frame, by our own quadrature. A calculated curve counts only where it's positive, so the pair's attraction is left out. The nuclear stopping is the energy that the moving atom loses to one at rest, integrated over the impact area, and so is that area times half its loss in a head-on collision. It's for the elements' mean masses, and leaves out electronic stopping.", "values": [{"energy_eV": 100, "area_Å²": {"r²SCAN": 5.95, "LDA": 5.88, "PBE0": 5.95, "ωB97M-V": 5.97, "Hartree–Fock": 6.08, "MP2": 5.94, "CCSD(T)": 5.98, "ZBL": 6.74, "Kr–C": 5.24, "Molière": 5.54}, "formulas'_errors_in_%_of_r²SCAN's_area": {"ZBL": 13.3, "Kr–C": -12.0, "Molière": -6.9}, "nuclear_stopping": {"Ta on Pb": {"energy_in_the_laboratory_eV": 187, "eV_Å²": {"r²SCAN": 555.0, "ZBL": 629.0}}, "Pb on Ta": {"energy_in_the_laboratory_eV": 215, "eV_Å²": {"r²SCAN": 635.0, "ZBL": 720.0}}}}, {"energy_eV": 300, "area_Å²": {"r²SCAN": 3.89, "LDA": 3.86, "PBE0": 3.89, "ωB97M-V": 3.89, "Hartree–Fock": 3.92, "MP2": 3.88, "CCSD(T)": 3.9, "ZBL": 4.37, "Kr–C": 3.59, "Molière": 3.92}, "formulas'_errors_in_%_of_r²SCAN's_area": {"ZBL": 12.4, "Kr–C": -7.7, "Molière": 0.7}, "nuclear_stopping": {"Ta on Pb": {"energy_in_the_laboratory_eV": 562, "eV_Å²": {"r²SCAN": 1090.0, "ZBL": 1220.0}}, "Pb on Ta": {"energy_in_the_laboratory_eV": 644, "eV_Å²": {"r²SCAN": 1250.0, "ZBL": 1400.0}}}}, {"energy_eV": 1000, "area_Å²": {"r²SCAN": 2.28, "LDA": 2.27, "PBE0": 2.28, "ωB97M-V": 2.28, "Hartree–Fock": 2.29, "ZBL": 2.59, "Kr–C": 2.21, "Molière": 2.51}, "formulas'_errors_in_%_of_r²SCAN's_area": {"ZBL": 13.5, "Kr–C": -3.3, "Molière": 9.8}, "nuclear_stopping": {"Ta on Pb": {"energy_in_the_laboratory_eV": 1873, "eV_Å²": {"r²SCAN": 2130.0, "ZBL": 2420.0}}, "Pb on Ta": {"energy_in_the_laboratory_eV": 2145, "eV_Å²": {"r²SCAN": 2440.0, "ZBL": 2770.0}}}}, {"energy_eV": 3000, "area_Å²": {"r²SCAN": 1.33, "LDA": 1.33, "PBE0": 1.33, "ωB97M-V": 1.33, "Hartree–Fock": 1.33, "ZBL": 1.51, "Kr–C": 1.31, "Molière": 1.54}, "formulas'_errors_in_%_of_r²SCAN's_area": {"ZBL": 13.6, "Kr–C": -1.6, "Molière": 15.5}, "nuclear_stopping": {"Ta on Pb": {"energy_in_the_laboratory_eV": 5620, "eV_Å²": {"r²SCAN": 3720.0, "ZBL": 4230.0}}, "Pb on Ta": {"energy_in_the_laboratory_eV": 6435, "eV_Å²": {"r²SCAN": 4260.0, "ZBL": 4840.0}}}}]}, "electronic_states": {"about": "In r²SCAN. The screening is the energy as a share of the bare nuclei's repulsion. The spin is the excess of electrons with one spin over those with the other, or 2S. Where S² is well over S(S + 1), the determinant mixes several spin states, and its spin needn't be the true ground state's. Other methods' spins are given where their lowest configuration's differs. A dipole is positive if the second atom's end is. The next configuration's energy is over the lowest's, and is given only where one that was run lies within 1 eV. It has to differ in its numbers of σ, π, δ or φ electrons, or of doubly filled orbitals.", "values": [{"distance_Å": 0.45, "screening": 0.0411, "electrons": "50 σ, 64 π, 32 δ, 9 φ", "spin": 1, "S²": 0.75, "highest_filled_level_eV": -2.03, "dipole_D": -2.61, "next_configuration_eV": 0.48, "starts_tried": 14}, {"distance_Å": 0.5, "screening": 0.0319, "electrons": "51 σ, 64 π, 32 δ, 8 φ", "spin": 1, "S²": 0.75, "highest_filled_level_eV": -3.63, "dipole_D": -2.5, "next_configuration_eV": 0.38, "starts_tried": 19}, {"distance_Å": 0.6, "screening": 0.0197, "electrons": "51 σ, 64 π, 32 δ, 8 φ", "spin": 1, "S²": 0.76, "highest_filled_level_eV": -3.91, "dipole_D": -3.75, "next_configuration_eV": 0.22, "starts_tried": 19}, {"distance_Å": 0.7, "screening": 0.0127, "electrons": "52 σ, 64 π, 31 δ, 8 φ", "spin": 1, "S²": 0.75, "highest_filled_level_eV": -5.25, "dipole_D": -5.95, "next_configuration_eV": 0.1, "starts_tried": 17}, {"distance_Å": 0.8, "screening": 0.00846, "electrons": "52 σ, 64 π, 31 δ, 8 φ", "spin": 1, "S²": 0.75, "highest_filled_level_eV": -5.1, "dipole_D": -5.24, "next_configuration_eV": 0.17, "starts_tried": 18}, {"distance_Å": 0.9, "screening": 0.00574, "electrons": "52 σ, 64 π, 31 δ, 8 φ", "spin": 1, "S²": 0.75, "highest_filled_level_eV": -4.96, "dipole_D": -5.21, "next_configuration_eV": 0.3, "starts_tried": 14}, {"distance_Å": 1.0, "screening": 0.00398, "electrons": "52 σ, 64 π, 31 δ, 8 φ", "spin": 1, "S²": 0.75, "highest_filled_level_eV": -4.82, "dipole_D": -5.48, "next_configuration_eV": 0.41, "starts_tried": 15}, {"distance_Å": 1.1, "screening": 0.00281, "electrons": "52 σ, 64 π, 31 δ, 8 φ", "spin": 1, "S²": 0.75, "highest_filled_level_eV": -4.67, "dipole_D": -5.79, "spin_in_other_methods": {"Hartree–Fock": 3}, "next_configuration_eV": 0.19, "starts_tried": 20}, {"distance_Å": 1.2, "screening": 0.002, "electrons": "53 σ, 64 π, 30 δ, 8 φ", "spin": 3, "S²": 3.76, "highest_filled_level_eV": -5.32, "dipole_D": -3.38, "next_configuration_eV": 0.52, "starts_tried": 34}, {"distance_Å": 1.3, "screening": 0.00143, "electrons": "53 σ, 64 π, 30 δ, 8 φ", "spin": 3, "S²": 3.77, "highest_filled_level_eV": -5.07, "dipole_D": -3.52, "starts_tried": 34}, {"distance_Å": 1.4, "screening": 0.00102, "electrons": "53 σ, 64 π, 30 δ, 8 φ", "spin": 3, "S²": 3.79, "highest_filled_level_eV": -4.91, "dipole_D": -3.32, "starts_tried": 33}, {"distance_Å": 1.5, "screening": 0.000722, "electrons": "53 σ, 64 π, 30 δ, 8 φ", "spin": 3, "S²": 3.8, "highest_filled_level_eV": -4.77, "dipole_D": -2.94, "next_configuration_eV": 0.8, "starts_tried": 33}, {"distance_Å": 1.6, "screening": 0.000506, "electrons": "53 σ, 64 π, 30 δ, 8 φ", "spin": 3, "S²": 3.81, "highest_filled_level_eV": -4.3, "dipole_D": -2.51, "spin_in_other_methods": {"LDA": 1, "ωB97M-V": 1, "MP2": 1, "CCSD(T)": 1}, "next_configuration_eV": 0.34, "starts_tried": 39}, {"distance_Å": 1.8, "screening": 0.000227, "electrons": "54 σ, 64 π, 29 δ, 8 φ", "spin": 1, "S²": 1.19, "highest_filled_level_eV": -4.71, "dipole_D": -0.62, "spin_in_other_methods": {"Hartree–Fock": 3}, "next_configuration_eV": 0.4, "starts_tried": 37}, {"distance_Å": 2.0, "screening": 7.35e-05, "electrons": "54 σ, 64 π, 29 δ, 8 φ", "spin": 1, "S²": 1.33, "highest_filled_level_eV": -4.82, "dipole_D": -1.25, "spin_in_other_methods": {"Hartree–Fock": 3}, "next_configuration_eV": 0.24, "starts_tried": 39}, {"distance_Å": 2.2, "screening": -6.41e-06, "electrons": "54 σ, 64 π, 29 δ, 8 φ", "spin": 1, "S²": 1.32, "highest_filled_level_eV": -4.75, "dipole_D": -1.68, "spin_in_other_methods": {"Hartree–Fock": 5}, "next_configuration_eV": 0.21, "starts_tried": 37}, {"distance_Å": 2.4, "screening": -4.73e-05, "electrons": "55 σ, 63 π, 29 δ, 8 φ", "spin": 3, "S²": 3.84, "highest_filled_level_eV": -4.42, "dipole_D": -1.58, "spin_in_other_methods": {"LDA": 1, "Hartree–Fock": 5, "MP2": 5}, "next_configuration_eV": 0.11, "starts_tried": 35}]}, "convergence_with_the_basis": [{"distance_Å": 0.6, "r²SCAN_eV": {"double_zeta": 2860.5, "triple_zeta": 2824.4, "quadruple_zeta": 2817.1}, "triple_over_quadruple_in_%": 0.3}, {"distance_Å": 1.0, "r²SCAN_eV": {"double_zeta": 352.0, "triple_zeta": 343.0, "quadruple_zeta": 340.0}, "triple_over_quadruple_in_%": 0.9}, {"distance_Å": 1.6, "r²SCAN_eV": {"double_zeta": 27.81, "triple_zeta": 27.24, "quadruple_zeta": 26.95}, "triple_over_quadruple_in_%": 1.1}, {"distance_Å": 2.0, "r²SCAN_eV": {"double_zeta": 3.261, "triple_zeta": 3.167, "quadruple_zeta": 3.125}, "triple_over_quadruple_in_%": 1.4}], "against_VASP": {"about": "How close VASP's PAW files can come. These are other runs than those above: r²SCAN without spin and with Fermi smearing of 0.3 eV, for the pair and its atoms, so that both codes treat spin and occupations alike. The values are free energies. VASP had its PBE-made files, a cubic box of 11 Å and the stated cutoff. Its error is against PySCF with all electrons, and includes those of its frozen cores, its overlapping spheres, its cutoff and its box, and that of PySCF's basis. The box's reached 3.5% in tests with Cs, at 3 eV. VASP's error is given as a percentage only where the all-electron repulsion is over 3 eV. A null is a run that didn't converge or finish, as VASP's may not where its spheres overlap far.", "values": [{"distance_Å": 1.2, "all_electrons_eV": 143.2, "VASP_eV": {"Ta and Pb at 400 eV": 35.8, "Ta_pv and Pb_d at 400 eV": 111.3, "Ta_sv_GW and Pb_sv_GW at 900 eV": 151.9}, "error_in_%": {"Ta and Pb at 400 eV": -75.0, "Ta_pv and Pb_d at 400 eV": -22.2, "Ta_sv_GW and Pb_sv_GW at 900 eV": 6.0}}, {"distance_Å": 1.3, "all_electrons_eV": 94.7, "VASP_eV": {"Ta and Pb at 400 eV": 28.53, "Ta_pv and Pb_d at 400 eV": 77.01, "Ta_sv_GW and Pb_sv_GW at 900 eV": 99.17}, "error_in_%": {"Ta and Pb at 400 eV": -69.9, "Ta_pv and Pb_d at 400 eV": -18.7, "Ta_sv_GW and Pb_sv_GW at 900 eV": 4.7}}, {"distance_Å": 1.4, "all_electrons_eV": 62.73, "VASP_eV": {"Ta and Pb at 400 eV": 22.35, "Ta_pv and Pb_d at 400 eV": 53.1, "Ta_sv_GW and Pb_sv_GW at 900 eV": 64.82}, "error_in_%": {"Ta and Pb at 400 eV": -64.4, "Ta_pv and Pb_d at 400 eV": -15.3, "Ta_sv_GW and Pb_sv_GW at 900 eV": 3.3}}, {"distance_Å": 1.5, "all_electrons_eV": 41.26, "VASP_eV": {"Ta and Pb at 400 eV": 17.06, "Ta_pv and Pb_d at 400 eV": 36.33, "Ta_sv_GW and Pb_sv_GW at 900 eV": 42.21}, "error_in_%": {"Ta and Pb at 400 eV": -58.7, "Ta_pv and Pb_d at 400 eV": -11.9, "Ta_sv_GW and Pb_sv_GW at 900 eV": 2.3}}, {"distance_Å": 1.6, "all_electrons_eV": 26.74, "VASP_eV": {"Ta and Pb at 400 eV": 12.56, "Ta_pv and Pb_d at 400 eV": 24.43, "Ta_sv_GW and Pb_sv_GW at 900 eV": 27.21}, "error_in_%": {"Ta and Pb at 400 eV": -53.0, "Ta_pv and Pb_d at 400 eV": -8.6, "Ta_sv_GW and Pb_sv_GW at 900 eV": 1.8}}, {"distance_Å": 1.8, "all_electrons_eV": 10.21, "VASP_eV": {"Ta and Pb at 400 eV": 5.667, "Ta_pv and Pb_d at 400 eV": 9.849, "Ta_sv_GW and Pb_sv_GW at 900 eV": 10.37}, "error_in_%": {"Ta and Pb at 400 eV": -44.5, "Ta_pv and Pb_d at 400 eV": -3.5, "Ta_sv_GW and Pb_sv_GW at 900 eV": 1.6}}, {"distance_Å": 2.0, "all_electrons_eV": 2.442, "VASP_eV": {"Ta and Pb at 400 eV": 1.09, "Ta_pv and Pb_d at 400 eV": 2.448, "Ta_sv_GW and Pb_sv_GW at 900 eV": 2.5}}, {"distance_Å": 2.2, "all_electrons_eV": -1.094, "VASP_eV": {"Ta and Pb at 400 eV": -1.49, "Ta_pv and Pb_d at 400 eV": -1.055, "Ta_sv_GW and Pb_sv_GW at 900 eV": -1.067}}, {"distance_Å": 2.4, "all_electrons_eV": -2.499, "VASP_eV": {"Ta and Pb at 400 eV": -2.606, "Ta_pv and Pb_d at 400 eV": -2.461, "Ta_sv_GW and Pb_sv_GW at 900 eV": -2.476}}]}, "notes_on_the_results": {"doubts": ["At 1.6 Å a coupled-cluster amplitude is over 0.25, so one determinant describes the pair poorly, and MP2 and CCSD(T) are less sure there."]}, "run_times": ["a free atom's levels in PySCF, in r²SCAN and then Hartree–Fock, to choose its frozen core, 2 runs (1 atoms): 9 to 37 s each on 16 vCPUs (AMD EPYC).", "all-electron runs of a free atom in PySCF: a search of its configurations in r²SCAN, and then LDA, PBE0, ωB97M-V, Hartree–Fock, MP2 and CCSD(T), 2 runs (1 atoms): 84 to 388 s each on 16 vCPUs (AMD EPYC, Intel Xeon).", "all-electron runs of the pair at each distance in PySCF: a search of its configurations in r²SCAN, and then LDA, PBE0, ωB97M-V, Hartree–Fock, MP2 and CCSD(T) (2 atoms): 28,999 s on 32 vCPUs (Intel Xeon).", "a search of the pair's configurations, in all-electron Hartree–Fock in PySCF (2 atoms): 17,296 s on 32 vCPUs (Intel Xeon).", "all-electron runs of a free atom in PySCF, from each high-spin filling of its s and d orbitals: r²SCAN, LDA, PBE0, ωB97M-V, Hartree–Fock, MP2 and CCSD(T) (1 atoms): 281 s on 16 vCPUs (Intel Xeon).", "all-electron r²SCAN single points without spin in PySCF, of the pair and its atoms (2 atoms): 621 s on 16 vCPUs (Intel Xeon)."]}